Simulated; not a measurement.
{"formula": "Y2Fe3Ge5", "space_group": "Ibam", "property": "magnetic ground state among collinear orders", "method": {"name": "r²SCAN", "program": "dft", "known_error": "On metals of V to Ni other than oxides and halides in our tests, it told rightly whether a magnet has a net moment or is an antiferromagnet in 82 of 96, made strong magnets' net moments 14% too large on average, and gave moments to 13 of 22 that have no magnetic order. Its competing phases and elements may have used any of our builds. Put on one zero, their energies agreed within 0.13 meV per atom in nine of ten, but about one magnetic run in fifty ended in another state."}, "notes": ["The moments are spins alone, and a site's is that within a sphere whose radius is about 0.4 of its atom's shortest bond.", "A label such as Fe1 counts that element's sites, in the structure's order.", "r²SCAN puts the magnetic metals Cr, Fe and Co too low in energy beside many of their compounds, so one that has been made can seem unstable, most of all where that element is among its competing phases.", "Plain r²SCAN's moments in the antiferromagnetic metals that we tested were about right where the measured ones are large, but 1 to 2 μB too high where those are about 2 μB or less. Plain r²SCAN also gives moments, small or large, to many metals that have no magnetic order."], "caution": "Some of these results are doubtful; see the notes after them.", "structure": {"cell": {"a": 9.655, "b": 12.179, "c": 5.653}, "sites": [["Y", "8j", 0.2337, 0.3617, 0], ["Fe", "4a", 0, 0, 0.25], ["Fe", "8j", 0.0873, 0.6428, 0], ["Ge", "4b", 0.5, 0, 0.25], ["Ge", "8g", 0, 0.2149, 0.25], ["Ge", "8j", 0.1787, 0.0945, 0]], "relaxed_in": "r²SCAN", "starting_structure": "a calculated one from the Alexandria database"}, "values": {"magnetic_order": "antiferromagnetic", "kind_of_order_is_decided_in_this_method": true, "net_moment_μB_per_formula_unit": 0.0, "site_moments_μB": {"Y": [0.1, -0.1, 0.05, -0.05], "Fe1": [2.47, -2.47], "Fe2": [1.81, -1.81, 1.74, -1.74], "Ge2": [0.04, -0.04], "Ge3": [0.03, -0.03]}, "list_of_orders": [{"order": "the ground state's order (spins opposed in none of the Fe1–Fe1 pairs at 2.84 Å, none of the Fe2–Fe2 pairs at 3.34 Å, all at 3.92 Å, half of the Fe1–Fe2 pairs at 4.55 Å and none at 4.61 Å)", "energy_meV_per_magnetic_atom": -40}, {"order": "spins opposed in none of the Fe1–Fe1 pairs at 2.84 Å, none of the Fe2–Fe2 pairs at 3.34 Å, all at 3.92 Å, half of the Fe1–Fe2 pairs at 4.55 Å and half at 4.61 Å", "energy_meV_per_magnetic_atom": -19.5}, {"order": "spins opposed in none of the Fe1–Fe1 pairs at 2.84 Å, half of the Fe2–Fe2 pairs at 3.34 Å, half at 3.92 Å, 3/4 of the Fe1–Fe2 pairs at 4.55 Å and 3/4 at 4.61 Å", "energy_meV_per_magnetic_atom": -8.3}, {"order": "parallel spins", "energy_meV_per_magnetic_atom": 0}, {"order": "spins opposed in all of the Fe1–Fe1 pairs at 2.84 Å, none of the Fe2–Fe2 pairs at 3.34 Å, all at 3.92 Å, half of the Fe1–Fe2 pairs at 4.55 Å and half at 4.61 Å", "energy_meV_per_magnetic_atom": 12.8}]}, "ground_state": {"method": "r²SCAN", "program": "dft", "energy_above_hull_meV_per_atom": 63}, "notes_on_the_results": {"notes": ["By their coarse meshes of k-points, the list's energies can be several meV off.", "Spins are parallel out to 3.29 Å, and opposed in all of the Fe2–Fe2 pairs at 3.87 Å and in all at 4.48 Å.", "This is the lowest state found from 26 collinear starts. The list's distances and energies, per Fe, are from rougher runs with fewer k-points, on the structure to which parallel spins first relaxed. With the two compared states relaxed and with the full k-points, this state lies 37 meV per Fe below parallel spins. The list leaves out further states, from −5.0 up.", "Parallel spins gain 14.7 meV per Fe by a distortion that changes the crystal's symmetry, to which an opposed order led, and the comparison allows for that.", "In its magnetic order, a distortion strains the crystal by up to 0.7% and shifts atoms by up to 0.10 Å, which is averaged out in the structure that is given."]}}